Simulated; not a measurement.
{"step": "H2* + Cl* → HCl* + H*", "face": "Ti₅Si₃(0001)", "about": "Part of a network of reactions for the thermal atomic layer deposition of Ti5Si3 on itself. The slab was cut from the crystal at rev-vdW-DF2's lattice (a = 7.444, c = 5.105 Å), and is 7.7 Å thick, with its lowest 53% of atoms held and Si and Ti outermost. In rev-vdW-DF2 it had the lowest surface energy of 13 endings of 3 low-index faces that aren't polar, each in its smallest cell, at chemical potentials midway between those of the film's equilibria with its two neighbouring solids. It's a magnet in rev-vdW-DF2, with up to 0.3 μB on an atom, and the learned potentials that proposed its structures take no spin. In rev-vdW-DF2's tests of this slab with Cl, CO and an adatom, a finer k-mesh than the energies' moved an energy of adsorption by up to 0.005 eV (0.2%), and more held layers by 0.08 eV (3.8%), where the percentages are of those energies' mean size. The moments lie in the slab's held underside, and the calculated crystal has none. They vary by a few μB a cell with the method and the k-mesh, at little cost in energy. r²SCAN+rVV10 would make the clean slab a stronger magnet, and 10 meV an atom lower than without spin, but that state isn't used.", "method": "Plane-wave PAW DFT in our DFT code. rev-vdW-DF2 made the structures and vibrations, from starts that learned potentials proposed, and r²SCAN+rVV10, optB88-vdW and RPBE are single points on those structures. optB88-vdW is close kin to rev-vdW-DF2, so their agreement shows little, and RPBE has no dispersion, so it binds large fragments too weakly. A star marks what is adsorbed. Each fragment is alone in its cell on a clean face, where a film that grows is crowded and rough. Energies are electronic, with no zero-point energy unless they say so. The slab is Ti54Si36, with its lowest 48 atoms held, in a cell of 1.44 nm² by 25 Å, with a dipole correction. Its k-mesh is 2×2 shifted for structures and 3×3 shifted for energies, which are extrapolated from a Gaussian smearing of 0.2 eV. Each energy had a search for lower electronic states. rev-vdW-DF2's also tested for a magnet, and the other methods have spin only where it found one. Wavenumbers are with the slab held still, so by the reduced mass the stretch of a bond to one of its atoms is too low, by up to about half where that atom is much the lighter. Reactants and products are each at their lowest found, and apart, from runs that aren't among those timed here. For a metal complex that any cycle doses, a whole silane, H2, O2, O3 and N2O, that is only among the forms in which it lands from the gas. Atoms count as bonded within 1.22 times the sum of their covalent radii plus 0.1 Å, and hollows of different stacking aren't told apart.", "search": "The learned potential PET-MAD began 36 scans and 80 guesses with the bonds half made, and refined the lowest, which it also tried at 24 other places. Another learned potential climbed from 32 copies of the lowest tops. DFT tried 2 of the lowest paths, and a lower one may exist. Moves between sites and conformers are taken to be faster than the step. One calculator jumped between all these structures, which is the likely cause of any warning on its trajectory's energy.", "known_errors": ["Against 15 barriers of small molecules on Ru, Rh, Ir and NiAl, derived from measurements (three are those of functionals that match molecular beams, one of them RPBE), the mean absolute error was 0.41 eV (46% of the mean size) in rev-vdW-DF2, 0.50 (55%) in r²SCAN+rVV10, 0.35 (39%) in optB88-vdW and 0.16 (18%) in RPBE. On average rev-vdW-DF2 put the 7 from the gas 0.56 eV (77%) too low, the 5 splittings on the surface 0.29 eV (31%) too low and the 3 recombinations 0.28 eV (22%) too high. In rev-vdW-DF2, 29 differences between them of over 0.2 eV (0.87 on average) were 58% off, and 86% had the right sign. So rev-vdW-DF2 missed our pass mark (0.2 eV and 25%, with differences under 50% off and 85% right in sign). RPBE met it. Trends between faces are barely tested. No measured case had a halogen, a precursor or a large ligand, or was on Mo or a silicide.", "A random 162 steps were searched again on PET-MAD alone, about three times as hard and from another seed. In rev-vdW-DF2 its top was over 0.1 eV lower (about 14% of a typical barrier) in 24, and that much higher in 11. Only 10 of the lower ones were converged saddles that lead to the products, and those were at most 0.5 eV lower.", "As a test of the program alone, VASP made r²SCAN+rVV10 single points on the same structures for 1099 steps of smaller fragments without spin. Its barriers differed from our DFT code's by a mean 0.004 eV (0.6% of their mean size), and by at most 0.03."], "outcome": "On the lowest proposed path DFT couldn't converge this step's saddle, so the barrier is only an estimate, which may be too high or too low. The top is no stationary point: DFT relaxed it with its reacting coordinates held where PET-MAD's path was highest, and with springs on any other bond within the adsorbate that was about to part. ", "reaction_energy_eV": {"rev-vdW-DF2": 1.39, "r²SCAN+rVV10": 1.4, "optB88-vdW": 1.4, "RPBE": 1.17, "range": "0.23 eV, 17% of their mean size (0.01 eV without RPBE)", "signs": "agree"}, "in_rev-vdW-DF2": {"apart": {"H2*": "H to 1 Ti (×2)", "Cl*": "Cl to 3 Ti", "HCl*": "Cl to 1 Ti", "H*": "H to 3 Ti"}, "at_the_top": {"bonds_to_the_slab_Å": {"H1–Ti(s)": [2.07], "H2–Ti(s)": [2.03, 2.04, 2.05], "Cl3–Ti(s)": [2.52]}, "own_bonds_Å": {"H1–Cl3": 1.56}, "bader_charge_e": -0.76, "bader_charges_e": {"H1": 0.25, "H2": -0.52, "Cl3": -0.49}, "work_function_eV": {"clean": 4.54, "with_it": 4.66}, "d_band_centre_of_the_bonded_atoms_when_clean_eV": 0.95, "moment_of_the_cell_μB": {"clean": 2.07, "with_it": 3.49}, "largest_move_of_a_slab_atom_Å": 0.2, "wavenumbers_cm-1": "146i 66 112 345 435 651 1023 1231 1395", "structure_Å": "H1 0.00 0.00 1.58; H2 -0.52 -0.29 0.71; Cl3 1.09 0.63 2.51; Ti(s) 1.14 0.67 -0.01; Ti(s) -0.49 -2.10 -0.21; Ti(s) -2.07 0.64 -0.21"}}, "doubts": ["Some of these results are doubtful; see the notes after them."], "notes_on_the_results": {"doubts": ["H2* has no spin in r²SCAN+rVV10, which would make the slab a stronger magnet. Its energy includes rev-vdW-DF2's change with spin less the clean slab's, of -0.01 eV.", "H2* had the program's warning on its electronic state: unconfirmed state.", "Cl* has no spin in r²SCAN+rVV10, which would make the slab a stronger magnet. Its energy includes rev-vdW-DF2's change with spin less the clean slab's, of -0.03 eV.", "Cl* had the program's warning on its electronic state: unconfirmed state.", "HCl* has no spin in r²SCAN+rVV10, which would make the slab a stronger magnet. Its energy includes rev-vdW-DF2's change with spin less the clean slab's, of -0.01 eV.", "HCl* had the program's warning on its electronic state: unconfirmed state.", "H* has no spin in r²SCAN+rVV10, which would make the slab a stronger magnet. Its energy includes rev-vdW-DF2's change with spin less the clean slab's, of -0.03 eV.", "H* had the program's warning on its electronic state: changed order, unconfirmed state.", "The top has no spin in r²SCAN+rVV10, which would make the slab a stronger magnet. Its energy includes rev-vdW-DF2's change with spin less the clean slab's, of -0.03 eV.", "The top had the program's warning on its electronic state: unconfirmed state."]}, "run_times": ["a search for a fragment's poses with the learned potential PET-MAD (92 atoms): 382 s on 16 vCPUs (Intel Xeon).", "a search for a step's saddles with the learned potential PET-MAD (93 atoms): 3,705 s on 16 vCPUs (AMD EPYC).", "rev-vdW-DF2 search for a saddle and its ends in our DFT code, with the learned potential PET-MAD choosing the steps, 2 runs (93 atoms): 1,765 to 11,114 s each on 16 vCPUs (AMD EPYC).", "rev-vdW-DF2 relaxation of a slab in our DFT code (90 atoms): 360 s on 16 vCPUs (AMD EPYC).", "rev-vdW-DF2 single point on a slab in our DFT code, with a search for lower electronic states, 5 runs (90 to 93 atoms): 38 to 9,352 s each on 16 vCPUs (AMD EPYC, Intel Xeon).", "r²SCAN+rVV10 single point on a slab in our DFT code, with a search for lower electronic states, 2 runs (90 to 93 atoms): 334 to 1,064 s each on 16 vCPUs (Intel Xeon).", "optB88-vdW single point on a slab in our DFT code, with a search for lower electronic states, 2 runs (90 to 93 atoms): 607 to 889 s each on 16 vCPUs (AMD EPYC).", "RPBE single point on a slab in our DFT code, with a search for lower electronic states, 2 runs (90 to 93 atoms): 793 to 1,175 s each on 16 vCPUs (AMD EPYC, Intel Xeon).", "searches for saddles and their ends with a learned potential, and not DFT (93 atoms): 21 s on one shared H100.", "rev-vdW-DF2 force constants of an adsorbate by finite differences in our DFT code (93 atoms): 792 s on 16 vCPUs (AMD EPYC)."]}